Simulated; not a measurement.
{"formula": "Ge4Se9", "space_group": "Pca2_1", "property": "point defect", "of": {"defect": "N on Se's site", "site": ["Se", "4a", 0.1774, 0.5366, 0.8083]}, "method": {"name": "HSE06 supercell at one k-point, with the atoms relaxed from where r²SCAN+rVV10 left them after a search in PBEsol, and corrected for its size, with r²SCAN+rVV10's changes of energy in a larger supercell of 208 atoms", "program": "VASP 6.6.1, with our DFT code for the band gap and the permittivities, and pydefect 0.10.1 for the correction", "known_error": "Only two deep acceptors' levels were checked, which were 0.06 and 0.13 eV deeper than measured; those tests had no larger supercell and no relaxation in the hybrid."}, "notes": ["Only the nearest neighbours are listed, so longer bonds may be left out. An element's sites are numbered in the order in which the structure lists them.", "The remaining notes are on the crystal's structure and ground state.", "The gap in r²SCAN+rVV10 is typically 20 to 30% too narrow, by our tests."], "caution": "Some of these results are doubtful; see the notes after them.", "values": {"host_band_gap_eV": 2.36, "stable_charges": [1, -1], "transition_levels": [{"charges": "+1/-1", "above_valence_band_eV": 0.81, "below_conduction_band_eV": 1.55}]}, "structure": {"cell": {"a": 17.842, "b": 7.03, "c": 12.094}, "sites": [["Ge", "4a", 0.0418, 0.1752, 0], ["Ge", "4a", 0.145, 0.6793, 0.498], ["Ge", "4a", 0.1691, 0.8101, 0.9217], ["Ge", "4a", 0.2261, 0.308, 0.934], ["Se", "4a", 0.0082, 0.329, 0.8312], ["Se", "4a", 0.0436, 0.8386, 0.9793], ["Se", "4a", 0.0525, 0.7569, 0.6317], ["Se", "4a", 0.1093, 0.8286, 0.3295], ["Se", "4a", 0.149, 0.2954, 0.0922], ["Se", "4a", 0.1466, 0.341, 0.4809], ["Se", "4a", 0.1774, 0.5366, 0.8083], ["Se", "4a", 0.2157, 0.0538, 0.8058], ["Se", "4a", 0.2432, 0.7878, 0.0811]], "relaxed_in": "r²SCAN+rVV10", "starting_structure": "a measured one from the Crystallography Open Database"}, "ground_state": {"method": "r²SCAN+rVV10", "program": "our DFT code", "energy_above_hull_meV_per_atom": 6, "magnetic_order": "none"}, "notes_on_the_results": {"notes": ["Charges from +3 to −1 were calculated, in a supercell of 104 atoms whose images lie 14.0 Å apart. There, at one mean-value k-point, away from Γ, VASP relaxed 66 defect structures with PBEsol, and then, with r²SCAN+rVV10, the best at each charge that the defect held. A relaxation stops, often at its first step in the second functional, once it is predicted to gain under 4 meV more in the first or 8 meV in the second, and that gain is counted. One that runs out of steps may have up to 50 meV left. The size correction (after Kumagai and Oba) uses a static permittivity taken as 5.4 to 10.0 by axis. In our DFT code's perturbation theory with r²SCAN a polar vibration is too near zero in frequency to fix the permittivity, and that vibration is taken as real and very soft. Each of three sites of Se had its own search through the charges. The numbers here are for the site Se7, on which the defect costs least in r²SCAN+rVV10, to within 0.05 eV, at a charge of +1. Of the nine sites that Se has, only three were calculated.", "VASP then relaxed the perfect cell and five of the defect's structures in HSE06, on the same lattice but without dispersion forces. The perfect cell's atoms moved by up to 0.05 Å, which gained 0.16 eV, and the defect's structures were given the same moves beforehand. The valence-band top is the perfect cell's highest level, moved by r²SCAN's step from its k-point to the true top. The gap of 2.36 eV is HSE06's by our DFT code on r²SCAN's structure, plus the 0.08 eV by which relaxing widened it at the cell's k-point.", "With r²SCAN+rVV10, VASP also relaxed the states that are stable or nearly so in a larger supercell, of 208 atoms whose images lie 18.5 Å apart, and corrected them likewise. That changed their energies by +0.12 eV at +2, −0.05 eV at +1, −0.09 eV at 0 and −0.22 eV at −1. HSE06 wasn't run in that cell, and its energies at those charges are given the same changes.", "As the Fermi level rises through the gap, the defect's charge goes from +1 to −1. (+1/−1) lies 0.81 eV above the valence-band top and 1.55 eV below the conduction-band bottom. It takes more than one electron at once (negative U), and there the charge 0 lies 0.22 eV higher.", "Counting from the valence-band top, the study from r²SCAN+rVV10's energies, in HSE06's gap of 2.28 eV on r²SCAN's structure, has (+1/−1) at 0.62 eV.", "At a charge of −1, it has 2 Ge at 1.85 Å, where Se had 2 Ge at 2.36 Å, and lies 0.7 Å off the site, and 2 Se atoms have moved 0.7 to 0.9 Å towards the defect's site. At a charge of +1, it has 1 Se at 1.87 Å and 2 Ge at 1.91 Å, where Se had 2 Ge at 2.36 Å, and lies 0.8 Å off the site, and one Se atom has moved 1.2 Å towards the defect's site.", "At a charge of +3 it can rearrange, but the best such structure that was found misses being stable by 0.68 eV where it comes nearest: it has 1 Se at 1.81 Å and 2 Ge at 1.93 Å, where Se had 2 Ge at 2.36 Å, and lies 0.6 Å off the site, and 2 Se atoms have moved 1.7 to 2.1 Å towards the defect's site.", "The defect's own relaxation in HSE06 gained 0.14 eV at +3, 0.04 eV at +2, 0.03 eV at +1, 0.08 eV at 0 and 0.04 eV at −1.", "The following capture's numbers are only for information, and aren't settled, since one of its two states isn't counted as stable. At a charge of 0 the defect can capture an electron from the conduction-band bottom, which frees 1.76 eV. The atoms then move, by 8.1 amu^½ Å in mass-weighted distance, and give 0.60 eV to phonons, so the emission peaks at 1.16 eV. Of that relaxation, 0.03 eV is the correction for the cell's size, mostly for the ions' polarisation beyond it. The motion and its forces are only those within the cell. By the forces that set off that motion, the phonons' mean energy is 29 meV, and so the Huang–Rhys factor is 20. That makes the band 0.31 eV wide at half its height in the cold, and 0.44 eV at 300 K. The two states' parabolas cross 0.56 eV up, which is the classical barrier to capture without light. Any error in HSE06's gap passes into these energies. This capture is at the level (0/−1), 0.59 eV above the valence-band top and 1.76 eV below the conduction-band bottom. That isn't among the levels above, since the state at a charge of 0 misses being stable by 0.22 eV where it comes nearest. In that state, with one unpaired electron and 73% of the atoms' spin on two Se, it has 2 Ge at 1.89 Å and 1 Se at 1.99 Å, where Se had 2 Ge at 2.36 Å, and lies 0.8 Å off the site, and 2 Se atoms have moved 1.1 to 1.2 Å towards the defect's site.", "At a charge of +3 and +1 at least one starting structure didn't settle, or rearranged the whole cell, and is left out.", "The levels on the other sites are only for information, and are from r²SCAN+rVV10's energies in the first supercell, counted from HSE06's valence-band top. On Se5 it costs 0.01 eV more in mid-gap, and has (+1/0) at 0.47 eV; (0/−1) at 0.69 eV. On Se6 it costs 0.11 eV more in mid-gap, and has (+1/0) at 0.37 eV; (0/−1) at 0.67 eV."]}, "run_times": {"this_property": ["Our DFT code, r²SCAN single point (52 atoms, 8 k-points): 72 s on 4 vCPUs (AMD EPYC).", "Our DFT code, r²SCAN single point (52 atoms, 36 k-points): 72 s on 16 vCPUs (AMD EPYC).", "Our DFT code, r²SCAN single point with band energies, 3 runs (52 atoms): from 37 s (8 k-points, bands at 4 k-points) to 88 s (8 k-points, bands at 27 k-points) on 16 vCPUs (AMD EPYC), summing to 2.9 min.", "Our DFT code, HSE06 single point (52 atoms, 4 k-points): 8.1 min on 32 vCPUs (AMD EPYC).", "Our DFT code, r²SCAN DFPT Γ-point phonons, permittivity and Born charges with their ground state (52 atoms, 12 k-points, further k-points of its own for the field's response): 16 min on 16 vCPUs (AMD EPYC).", "pydefect, finite-size charge corrections, 74 runs: 2 to 4 s each on 4 vCPUs, summing to 3.2 min.", "Its runs, timed or not, include those on the perfect crystal, and the semilocal search for the defect's structures."]}}